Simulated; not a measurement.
{"formula": "ScZr2TaC4", "space_group": "P2/m", "property": "orbital make-up of the electronic states", "method": {"name": "r²SCAN, with Löwdin's projections of the states", "program": "our DFT code", "known_error": "In our tests on 61 crystals, our DFT code and VASP agreed within 0.05 eV on a centre and 1 point on a share nine times in ten, but another choice of orbitals often changes a share by 10 to 60% of itself, and typically moves a centre by 0.1 eV, or by 0.3 for an early metal's d and 0.7 for a metal's p."}, "notes": ["Our DFT code projects the states on free atoms' orbitals, made orthogonal by Löwdin's method, and our own script averages over energy, so counts and shares are approximate.", "A shell's centre is the mean energy of the middle 80% of its filled states, over all its element's atoms, and its marks are the means around their 10% and 90% points. Its count includes its share of the bonds, so a formally empty shell has one too.", "Energies are from the Fermi level, and states are counted down to −17 eV. A shell may have gaps between its marks, so its centre is a mean and needn't be a level. Weight in a distant band can pull a mark far out, and the centre too.", "Densities of states are of both spins, and are converged to about 5%, except beside narrow peaks and in dips. Those at the Fermi level are averaged over about 0.1 eV, so beside a steep edge they take in its tail.", "The rest of the states lies in shells that aren't named, such as most elements' outer s, or in no orbital, as between the atoms. Most metals' empty p shells aren't projected on, so their neighbours' counts and shares take in part of that weight.", "The d shell of Sc is wide enough to take in part of the neighbours' states, so its weight in the filled states and at the Fermi level can be too high.", "These states are calculated without spin–orbit coupling, which would split Ta 5d."], "structure": {"cell": {"a": 5.644, "b": 3.269, "c": 5.67, "beta": 109.26}, "sites": [["Sc", "1a", 0, 0, 0], ["Zr", "1e", 0.5, 0.5, 0], ["Zr", "1g", 0.5, 0, 0.5], ["Ta", "1f", 0, 0.5, 0.5], ["C", "2m", 0.2397, 0, 0.7401], ["C", "2n", 0.2451, 0.5, 0.2579]], "relaxed_in": "r²SCAN", "starting_structure": "a calculated one from the Alexandria database"}, "values": {"filled_shells": {"Sc 3d": {"electrons_per_atom": 1.8, "centre_eV": null, "lower_mark_eV": null, "upper_mark_eV": -1.0}, "Zr 4d": {"electrons_per_atom": 2.8, "centre_eV": null, "lower_mark_eV": null, "upper_mark_eV": -1.4}, "Ta 5d": {"electrons_per_atom": 3.5, "centre_eV": null, "lower_mark_eV": null, "upper_mark_eV": -1.7}, "C 2p": {"electrons_per_atom": 3.3, "centre_eV": -2.72, "lower_mark_eV": -4.5, "upper_mark_eV": -1.0}}, "states_at_the_fermi_level_per_eV_per_atom": 0.14, "mean_states_per_eV_per_atom_in_ranges_from_the_fermi_level": {"−1.5 to 0 eV": 0.31, "−0.3 to 0 eV": 0.13, "0 to 0.3 eV": 0.13, "0 to 1.5 eV": 0.19}, "shares_at_the_fermi_level_percent": {"C 2p": 64, "Zr 4d": 17, "Ta 5d": 10, "Sc 3d": 6, "the rest": 3}, "states_at_the_fermi_level_per_eV_per_atom_of_its_element": {"Sc 3d": 0.07, "Zr 4d": 0.091, "Ta 5d": 0.11, "C 2p": 0.17}}, "ground_state": {"method": "r²SCAN", "program": "our DFT code", "energy_above_hull_meV_per_atom": 29, "magnetic_order": "none"}, "notes_on_the_results": {"notes": ["Part of Sc 3d lies far down, among the s bands, which pull its lower mark down to −8.9 eV, and can pull its centre too, which comes out at −2.78 eV, so neither is given as a value.", "Part of Zr 4d lies far down, among the s bands, which pull its lower mark down to −9.6 eV, and can pull its centre too, which comes out at −3.41 eV, so neither is given as a value.", "Part of Ta 5d lies far down, among the s bands, which pull its lower mark down to −9.7 eV, and can pull its centre too, which comes out at −3.80 eV, so neither is given as a value.", "Within 1.5 eV of the Fermi level the density of states, per eV and atom and averaged over about 0.1 eV, is highest (0.49) at −1.15 eV. Within 1.5 eV of the Fermi level it is lowest (0.13) at +0.05 eV."]}, "run_times": {"this_property": ["Our DFT code, r²SCAN single point with density of states (8 atoms, 539 k-points, 3,120-point k-mesh for the density of states): 25 s on 16 vCPUs (AMD EPYC)."]}}